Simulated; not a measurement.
{"formula": "CuCdF4", "space_group": "I4/mcm", "property": "refractive index and optical absorption", "method": {"name": "r²SCAN by independent particles, moved to HSE06's gap, without excitons, local fields, phonons or spin–orbit coupling", "program": "dft", "known_error": "We have no test on magnets, and in our tests on 54 other crystals with direct gaps over 1.2 eV, it missed the refractive index measured below the gap by 3% on average."}, "notes": ["The onsets share the error of HSE06's gap. In our tests on 44 magnetic insulators of 3d metals, HSE06 missed the measured gap, mostly an edge of absorption, by 0.7 eV on average, and was usually too wide.", "The remaining notes are on the crystal's structure and ground state.", "r²SCAN can choose the wrong magnetic order, or give one to a crystal that really has none."], "caution": "Some of these results are doubtful; see the notes after them.", "values": {"refractive_index_at_long_wavelengths": 1.55, "electronic_permittivity": 2.4, "refractive_index_at_589_nm": 1.56, "refractive_index_at_589_nm_by_polarisation": {"across c": 1.55, "along c": 1.58}, "birefringence_at_long_wavelengths": 0.026, "birefringence_at_589_nm": 0.028, "abbe_number": 75, "onset_of_direct_absorption_at_1_per_μm_eV": 5.79, "onset_above_band_gap_eV": 0.33, "onset_of_direct_absorption_at_10_per_μm_eV": 5.82, "direct_absorption_at_589_nm_per_μm": 0, "efficiency_of_an_ideal_solar_cell_0.5_μm_thick_by_direct_absorption_percent": 0.0}, "structure": {"cell": {"a": 5.333, "c": 10.272}, "sites": [["Cu", "4d", 0, 0.5, 0], ["Cd", "4a", 0, 0, 0.25], ["F", "16l", 0.1815, 0.6815, 0.1277]], "relaxed_in": "r²SCAN", "starting_structure": "a measured one from the Crystallography Open Database"}, "ground_state": {"method": "r²SCAN", "program": "dft", "energy_above_hull_meV_per_atom": 0, "magnetic_order": "antiferromagnetic"}, "notes_on_the_results": {"notes": ["Every transition is moved up by 3.21 eV, which makes the least direct gap 5.49 eV, as in HSE06. The band gap in HSE06 is 5.46 eV, and without phonons nothing is absorbed between the two.", "The transition across r²SCAN's least direct gap is forbidden or nearly so: its Kane energy 2|p|²/m is under 0.01 eV. No transition at that point up to 3.0 eV higher has a mean Kane energy of 1 eV.", "Some polarisation reaches 1 per μm at 5.52 eV, but from 5.61 to 5.78 eV none does, and only at 5.79 eV do they all. By axis, it is first reached at 5.79 eV across c and 5.52 eV along c. In between, the strongest absorption falls back to 0.00 per μm, at 5.70 eV.", "Up to 12 eV, the mean ε₂, smoothed, has peaks of 0.50 at 5.9 eV, 1.4 at 8.2 eV and 1.9 at 9.2 eV.", "The shift exceeds the gap that it corrects, so the strength of the absorption near the edge is uncertain. Where that absorption is strong, the index is uncertain too, even at long wavelengths. In a magnet one shift for all transitions is crude, and those within an ion's own shell, which colour many such crystals, are missing.", "A weaker band lies below the main absorption, and the onset at 1 per μm may be either's.", "The remaining notes are on the crystal's structure and ground state.", "Without a U, the gap in r²SCAN of a compound with moments on an open d shell can be several times too narrow."]}, "run_times": {"this_property": ["HSE06 single point with band energies (24 atoms, 32 k-points, bands at 2 k-points, spin-polarised): 36 s on 16 vCPUs (AMD EPYC).", "r²SCAN single point with independent-particle optics, 2 runs (24 atoms, 128 k-points, spin-polarised): 27 s (1 k-point for the optics, 34 empty bands) and 8.3 min (66 empty bands) on 16 vCPUs (AMD EPYC).", "Together these used 2.5 vCPU-hours."]}}